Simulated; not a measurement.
{"film": "hydrogenated amorphous silicon nitride (SiN:H) with 20% H", "guest": "La", "method": "Plane-wave PAW DFT in our DFT code, at Γ, in fixed periodic cells with one added atom of the guest. Many starts were proposed by a learned potential, and r²SCAN found every structure here, with a cutoff of 330 eV, coarse grids and a held total spin. Energies are single points at those structures, with a free spin and the program's search for lower electronic states, in r²SCAN, r²SCAN+rVV10 and PBEsol at 570 eV, and in HSE06 and DD-PBE0 at 510 eV. (The cutoffs are smooth, and the program's warnings quote their upper ends, 10% higher.) Another method may prefer another site, spin or path than r²SCAN's. DD-PBE0 is PBE0 with 1/ε∞ of exact exchange, here 0.28. A full shell with a wide gap was tested for a magnetic state only in r²SCAN. There is no spin–orbit coupling, and no thermal or zero-point term. A cell's highest filled and lowest empty Kohn–Sham levels are given where they lie at the guest, shifted for its images, which can put them outside the gap.", "cells": "The film is modelled by 5 periodic cells, with no surface, which were chosen from 12 for a low energy and a wide gap. Each was built from chosen groups, with no dangling bond, by Wooten, Winer and Weaire's bond switching on our own rough springs, at a chosen 2.5 g/cm³, so its chemistry is assumed, and a deposited film has more defects. The learned potential PET-MAD-S 1.6 then relaxed each, with or without a brief anneal, and kept whichever of 40 or more local disturbances lowered it, and r²SCAN+rVV10 relaxed it to zero stress. This record uses 4 of them. Once relaxed, the fourth has one twofold N.", "check_against_measurements": "We found no measured energy of solution or charge level to check these against. Ten ions' bonds in silica, two silicate glasses and As₂Se₃ were a mean of 3.7% from those in X-ray absorption, and mostly too long, which missed our mark of 3%. The measured ions have compensating charges nearby, which these lack, and six are in a glass of another composition.", "known_errors": "Cells scatter by a median 0.14 eV, and in 10 trials another seed's first search moved the stablest energy by a mean of 0.15 eV (each about 6% of a typical one), and at worst by 0.65 eV. In cells four times as large, 9 energies at charge +1 moved by a mean of 0.02 eV (about 1%), 16 at +2 by 0.10 eV (2%), and 10 at higher charges by 0.25 eV (5%), and at worst by 0.53 eV. About a tenth of charged sites have a potential that is centred away from the guest, and can be further off. VASP's r²SCAN, at the same structures, differed from 21 energies of solution by a mean of 0.04 eV (1.5%). A search twice as hard found a site over 0.1 eV lower for 16 of 81 charges, and ended that much higher for 3. Real films have rarer and deeper sites, and other defects, than a few small cells do, and their density may differ.", "film_alone": {"atoms_in_a_cell": {"Si": 44, "N": 62, "H": 26}, "density_g_per_cm3": 2.55, "r²SCAN_permittivity_at_Γ_as_a_median_of_three_cells": {"static": 6.71, "optical": 3.53}, "gap_at_Γ_eV": {"r²SCAN": 4.3, "r²SCAN+rVV10": 4.19, "PBEsol": 3.71, "HSE06": 5.17, "DD-PBE0": 6.19}, "flaws_summed_over_these_cells": {"N with 4 bonds": 1, "N with 2 bonds": 1}}, "definitions": "An energy of solution is that of moving one atom from its own crystal (fcc La, relaxed in each semilocal method on a dense mesh), or from the vacuum, to the lowest site found in a cell. Any electrons go to or from the middle of that method's gap. A real contact sets another Fermi level, and each eV higher adds the charge × 1 eV, so a negative energy needn't mean that the metal dissolves. A charge is the whole cell's, and needn't be the guest's oxidation state. Its images are corrected by Kumagai and Oba's scheme. Charges from 0 to +3 were tried. A learned potential relaxed over 100 starts in a cell, in its voids and its bonds, and at each charge r²SCAN relaxed the lowest few and some others. The guest replaces no atom, so a slow reaction with the film could end lower. A charge has values only if r²SCAN leaves no loose electron, hole or spin in the film in at least half of the cells, though the film's own bonds may take up or give a pair of electrons. A level under 0 or over the gap lies in a band. Two of the film's atoms count as bonded up to 0.33 Å over their covalent radii's sum, unless both are Si, Ge, B or P and they share two or more N, O or C neighbours. A bond is listed as broken or made only if their distance also changes by over 0.5 Å, and a metal's contacts with metals, Si or Ge aren't listed.", "stablest_charge_at_mid-gap": {"r²SCAN": "+1", "r²SCAN+rVV10": "+1", "PBEsol": "+1", "HSE06": "+1", "DD-PBE0": "+1"}, "its_mean_energy_of_solution_eV": {"from_its_crystal": {"r²SCAN": -3.17, "r²SCAN+rVV10": -3.48, "PBEsol": -2.95}, "from_the_free_atom": {"r²SCAN": -7.1, "r²SCAN+rVV10": -7.7, "PBEsol": -7.69, "HSE06": -6.94, "DD-PBE0": -7.01}}, "references'_moments_μB": {"the_free_atom": {"r²SCAN": 3.0, "r²SCAN+rVV10": 3.0, "PBEsol": 1.0, "HSE06": 1.0, "DD-PBE0": 1.0}}, "mean_charge_levels_over_the_valence_edge_eV": {"r²SCAN": {"+3/+1": 0.75, "+1/0": 3.1}, "r²SCAN+rVV10": {"+3/+1": 0.74, "+1/0": 3.07}, "PBEsol": {"+3/+1": 0.61, "+1/0": 2.9}, "HSE06": {"+3/+1": 1.46, "+1/0": 3.81}, "DD-PBE0": {"+3/+1": 2.01, "+1/0": 4.36}}, "methods_agree_on": {"the_stablest_charge": true, "the_sign_from_its_crystal": true, "the_sign_from_the_free_atom": true}, "by_charge": {"0": {"mean_from_its_crystal_eV": {"r²SCAN": -2.22, "r²SCAN+rVV10": -2.51, "PBEsol": -1.91}, "mean_from_the_free_atom_eV": {"r²SCAN": -6.15, "r²SCAN+rVV10": -6.73, "PBEsol": -6.65, "HSE06": -5.72, "DD-PBE0": -5.74}, "r²SCAN_lowest_sites": {"cell 1": {"from_its_crystal_eV": -2.42, "film's_bonds_changed": {"broken": {"Si–N": 1, "N–H": 2}, "made": {"Si–H": 1, "N–H": 1}}, "neighbours_Å": "N 2.55, N 2.56, N 2.62, N 2.76, N 2.81, N 2.87, H 2.94", "guest's_Bader_charge_e": 1.63, "cell's_moment_μB": 1.0, "guest's_Hirshfeld_moment_μB": 0.53, "highest_filled_level": {"over_the_film's_valence_edge_eV": 3.1, "share_on_the_guest": 0.38}, "lowest_empty_level": {"over_the_film's_valence_edge_eV": 4.25, "share_on_the_guest": 0.64}, "atoms_within_3.6_Å_of_the_guest_xyz": "N 0.63 1.08 2.22; N -0.23 1.10 -2.30; N 2.14 1.50 0.15; N -0.76 -2.56 0.71; N -2.05 -1.07 -1.59; N -1.82 -0.43 2.18; H 2.53 -0.64 -1.35; H -1.42 -1.82 -1.90; H -1.00 -2.93 -0.20; Si 2.28 1.16 1.91; Si -1.68 0.31 -2.72; H 2.94 1.25 -0.44; Si -2.17 -2.02 1.54; Si -0.21 2.50 2.22; Si 1.55 3.11 -0.27; N -1.89 2.28 1.93; N 0.29 3.44 0.85; N 2.75 -0.46 2.24"}, "cell 2": {"from_its_crystal_eV": -1.61, "film's_bonds_changed": {"broken": {"N–H": 2}, "made": {"H–H": 1}}, "neighbours_Å": "N 2.54, N 2.54, N 2.60, N 2.72, N 2.73, N 3.04, N 3.10, N 3.16", "guest's_Bader_charge_e": 1.85, "cell's_moment_μB": 1.0, "guest's_Hirshfeld_moment_μB": 0.35, "atoms_within_3.6_Å_of_the_guest_xyz": "N 2.02 -1.38 -0.66; N 0.56 2.48 -0.06; N 1.05 0.93 -2.19; N 1.82 0.77 1.88; N -2.59 -0.83 0.24; H 2.63 -0.62 -0.95; Si 0.99 -2.02 -2.00; N -1.10 -1.81 2.18; N -2.47 1.75 0.66; Si 1.40 2.36 1.55; N -2.45 0.57 -1.91; N 0.13 -3.21 -1.02; Si 1.23 2.55 -1.84; N 1.78 -1.96 2.15; Si -2.98 -1.01 -1.45; Si -3.18 0.36 1.38; Si 2.69 -2.23 0.69; Si -2.78 2.01 -1.05"}, "cell 3": {"from_its_crystal_eV": -2.83, "film's_bonds_changed": {"broken": {"Si–N": 7}, "made": {"Si–N": 6, "Si–Si": 1}}, "neighbours_Å": "H 2.36, N 2.57, N 2.58, N 2.62, N 2.63, N 2.66, N 2.75, N 2.89, N 2.92", "cell's_moment_μB": 1.0, "lowest_empty_level": {"over_the_film's_valence_edge_eV": 3.66, "share_on_the_guest": 0.71}, "atoms_within_3.6_Å_of_the_guest_xyz": "H 1.30 1.05 -1.66; N -1.43 1.90 -0.96; N -2.56 -0.26 0.19; N -1.10 0.12 2.38; N 1.15 -2.10 -1.10; N -1.24 -0.33 -2.33; N -1.36 -2.36 -0.39; N 0.57 -2.40 1.50; N 2.64 -0.87 0.89; Si -2.74 1.48 0.02; Si 1.94 -2.40 0.46; H -0.62 -0.42 3.09; Si -2.62 -1.29 -1.28; Si -1.31 1.52 -2.58; Si -2.62 -0.70 1.84; Si -1.09 -2.84 1.27; Si -0.24 -3.12 -1.46; Si 1.32 2.49 -2.02; H 0.83 -2.31 2.49; H 0.98 3.31 -0.84; N 3.23 1.57 -0.22"}, "cell 4": {"from_its_crystal_eV": -2.01, "film's_bonds_changed": {"broken": {"Si–N": 1, "N–H": 1}, "made": {"Si–H": 1}}, "neighbours_Å": "N 2.41, N 2.46, N 2.92, N 3.06, N 3.17, N 3.18, N 3.22", "guest's_Bader_charge_e": 1.62, "cell's_moment_μB": 1.0, "guest's_Hirshfeld_moment_μB": 0.53, "lowest_empty_level": {"over_the_film's_valence_edge_eV": 3.88, "share_on_the_guest": 0.66}, "atoms_within_3.6_Å_of_the_guest_xyz": "N 0.59 -2.07 1.08; N 1.76 -1.01 -1.39; N -2.72 0.88 -0.59; N 0.52 2.48 -1.72; Si 0.53 -1.54 2.70; H 0.16 1.92 -2.50; N 3.06 0.15 0.81; N -1.15 -0.94 2.81; H -3.18 0.02 -0.31; N -1.13 2.95 0.61; H -1.39 0.15 -3.00; Si 3.14 -1.12 -0.36; Si -2.63 2.03 0.76; N -0.29 1.73 2.95; Si 1.39 -3.18 0.03; N 1.69 -0.27 3.08; H 2.20 2.62 0.92; H -1.53 -2.73 -1.68; N -2.69 1.02 2.13"}}}, "+1": {"mean_from_its_crystal_eV": {"r²SCAN": -3.17, "r²SCAN+rVV10": -3.48, "PBEsol": -2.95}, "mean_from_the_free_atom_eV": {"r²SCAN": -7.1, "r²SCAN+rVV10": -7.7, "PBEsol": -7.69, "HSE06": -6.94, "DD-PBE0": -7.01}, "r²SCAN_lowest_sites": {"cell 1": {"from_its_crystal_eV": -3.29, "charge_correction_in_that_eV": 0.32, "film's_bonds_changed": {"broken": {"Si–N": 1, "N–H": 2}, "made": {"Si–H": 1, "N–H": 1}}, "neighbours_Å": "N 2.43, N 2.57, N 2.63, N 2.73, N 2.78, N 2.85, N 2.87", "guest's_Bader_charge_e": 2.07, "cell's_moment_μB": 0, "lowest_empty_level": {"over_the_film's_valence_edge_eV": 3.02, "share_on_the_guest": 0.68}, "atoms_within_3.6_Å_of_the_guest_xyz": "N 0.80 0.95 2.08; N -0.07 0.92 -2.40; N 2.27 1.32 0.00; N -1.68 -0.61 2.06; N -0.59 -2.66 0.55; N -1.91 -1.23 -1.73; N -1.63 1.92 1.39; H -1.29 -1.98 -2.04; Si -0.06 2.37 2.04; H 2.74 -0.67 -1.44; Si 2.45 1.01 1.78; H -0.86 -3.07 -0.35; Si -1.53 0.14 -2.86; Si -2.03 -2.20 1.40; H 3.08 1.11 -0.59; Si -2.78 0.74 1.83; N 0.46 3.33 0.71; Si 1.71 2.96 -0.42; H -2.07 2.68 0.88"}, "cell 2": {"from_its_crystal_eV": -2.89, "charge_correction_in_that_eV": 0.31, "film's_bonds_changed": {"broken": {"N–H": 2}, "made": {"H–H": 1}}, "neighbours_Å": "N 2.52, N 2.55, N 2.56, N 2.58, N 2.76, N 3.01, N 3.10, N 3.21, N 3.23", "guest's_Bader_charge_e": 2.09, "cell's_moment_μB": 0, "lowest_empty_level": {"over_the_film's_valence_edge_eV": 3.46, "share_on_the_guest": 0.76}, "atoms_within_3.6_Å_of_the_guest_xyz": "N 0.50 2.47 -0.09; N 1.00 0.90 -2.17; N 1.92 -1.43 -0.90; N 1.71 0.76 1.77; N -2.62 -0.85 0.17; H 2.54 -0.69 -1.21; N -1.15 -1.82 2.10; N -2.51 1.72 0.61; Si 1.35 2.38 1.50; N -2.48 0.54 -1.97; N 1.69 -1.94 1.96; Si 1.19 2.53 -1.87; Si 1.10 -2.31 -2.20; N 0.11 -3.25 -1.12; Si 2.62 -2.24 0.53; Si -3.23 0.33 1.32; Si -3.02 -1.03 -1.51"}, "cell 3": {"from_its_crystal_eV": -3.6, "charge_correction_in_that_eV": 0.25, "film's_bonds_changed": {"broken": {"Si–N": 6}, "made": {"Si–N": 6, "Si–Si": 1}}, "neighbours_Å": "H 2.36, N 2.56, N 2.59, N 2.63, N 2.64, N 2.65, N 2.75, N 2.92, N 2.92", "cell's_moment_μB": 0, "lowest_empty_level": {"over_the_film's_valence_edge_eV": 3.36, "share_on_the_guest": 0.7}, "atoms_within_3.6_Å_of_the_guest_xyz": "H 1.31 1.02 -1.68; N -1.44 1.90 -0.95; N -2.57 -0.26 0.19; N -1.11 0.11 2.38; N 1.14 -2.11 -1.11; N -1.23 -0.33 -2.32; N -1.37 -2.36 -0.38; N 0.56 -2.44 1.50; N 2.64 -0.89 0.87; Si 1.92 -2.42 0.45; Si -2.75 1.48 0.03; H -0.63 -0.43 3.09; Si -2.62 -1.29 -1.28; Si -1.31 1.51 -2.57; Si -2.63 -0.72 1.83; Si -1.11 -2.85 1.28; Si -0.26 -3.13 -1.44; Si 1.32 2.47 -2.02; H 0.83 -2.35 2.48; H 0.98 3.27 -0.83; N 3.24 1.54 -0.23"}, "cell 4": {"from_its_crystal_eV": -2.9, "charge_correction_in_that_eV": 0.35, "film's_bonds_changed": {"broken": {"Si–N": 1, "N–H": 1}, "made": {"Si–H": 1}}, "neighbours_Å": "N 2.38, N 2.53, N 2.78, N 3.01, N 3.04, N 3.05, N 3.07, N 3.12, N 3.17", "guest's_Bader_charge_e": 2.08, "cell's_moment_μB": 0, "lowest_empty_level": {"over_the_film's_valence_edge_eV": 2.82, "share_on_the_guest": 0.91}, "atoms_within_3.6_Å_of_the_guest_xyz": "N 0.29 -2.25 0.73; N 1.43 -1.20 -1.70; N 2.74 -0.05 0.46; Si 0.23 -1.80 2.39; N -0.53 1.50 2.55; N 1.37 -0.48 2.67; N 0.27 2.26 -2.02; N -1.39 2.73 0.27; H 1.91 2.39 0.56; N -1.43 -1.18 2.51; N -2.95 0.64 -0.95; Si 2.86 -1.33 -0.71; H -0.07 1.67 -2.79; Si -2.89 1.80 0.40; Si 3.07 1.62 0.04; N -2.93 0.79 1.76; H -3.46 -0.18 -0.64; Si 1.10 -3.38 -0.31"}}}, "+2": {"mean_from_its_crystal_eV": {"r²SCAN": -0.96, "r²SCAN+rVV10": -1.33, "PBEsol": -0.96}, "mean_from_the_free_atom_eV": {"r²SCAN": -4.89, "r²SCAN+rVV10": -5.54, "PBEsol": -5.7, "HSE06": -4.88, "DD-PBE0": -4.96}, "r²SCAN_lowest_sites": {"cell 1": {"from_its_crystal_eV": -0.69, "charge_correction_in_that_eV": 0.89, "film's_bonds_changed": {"broken": {"Si–N": 1, "N–H": 2}, "made": {"Si–H": 1, "N–H": 1}}, "neighbours_Å": "N 2.44, N 2.56, N 2.64, N 2.73, N 2.79, N 2.83, N 2.86", "guest's_Bader_charge_e": 2.08, "cell's_moment_μB": 1.0, "atoms_within_3.6_Å_of_the_guest_xyz": "N 0.82 0.93 2.10; N -0.04 0.91 -2.39; N 2.29 1.31 0.01; N -1.66 -0.62 2.07; N -0.56 -2.67 0.56; N -1.88 -1.24 -1.71; N -1.61 1.91 1.40; H -1.27 -1.99 -2.03; Si -0.04 2.35 2.05; H 2.76 -0.72 -1.44; Si 2.46 0.99 1.78; H -0.83 -3.07 -0.33; Si -1.51 0.13 -2.85; Si -2.00 -2.21 1.41; H 3.09 1.08 -0.59; Si -2.76 0.73 1.84; N 0.48 3.31 0.72; Si 1.73 2.94 -0.41; H -2.05 2.68 0.90"}, "cell 2": {"from_its_crystal_eV": -1.05, "charge_correction_in_that_eV": 1.08, "film's_bonds_changed": {"broken": {"Si–N": 1}}, "neighbours_Å": "N 2.28, N 2.65, N 2.68, N 2.86, N 2.89, N 2.90, N 2.95, N 3.13, N 3.37", "guest's_Bader_charge_e": 2.1, "cell's_moment_μB": 1.0, "guest's_Hirshfeld_moment_μB": 0.02, "highest_filled_level": {"over_the_film's_valence_edge_eV": 1.06, "share_on_the_guest": 0.02}, "lowest_empty_level": {"over_the_film's_valence_edge_eV": 2.82, "share_on_the_guest": 0.26}, "atoms_within_3.6_Å_of_the_guest_xyz": "N 0.36 2.20 0.49; N -2.48 -0.95 0.03; N 2.04 -1.45 -0.97; N -0.96 -1.89 1.92; N 1.26 0.96 -2.42; N 2.25 0.67 1.70; N -2.42 1.62 0.45; N -2.26 0.45 -2.11; H 2.21 0.69 -2.17; H 2.79 -0.84 -1.27; H 2.98 0.72 0.98; Si 1.55 2.30 1.67; Si -3.12 0.23 1.17; N 1.90 -2.04 1.89; Si -2.85 -1.12 -1.66; Si -2.65 1.89 -1.26; Si 1.26 -2.35 -2.29; Si -2.42 -2.42 0.96; Si -0.45 3.54 -0.17"}, "cell 3": {"from_its_crystal_eV": -1.34, "charge_correction_in_that_eV": 0.81, "film's_bonds_changed": {"broken": {"Si–N": 6}, "made": {"Si–N": 6, "Si–Si": 1}}, "neighbours_Å": "H 2.35, N 2.57, N 2.57, N 2.62, N 2.67, N 2.72, N 2.88, N 2.89, N 2.91", "cell's_moment_μB": 1.0, "atoms_within_3.6_Å_of_the_guest_xyz": "H 1.26 0.93 -1.75; N -1.47 1.86 -0.99; N -2.55 -0.28 0.16; N -1.15 0.06 2.36; N 1.07 -2.16 -1.15; N -1.30 -0.38 -2.36; N -1.47 -2.43 -0.44; N 2.59 -0.97 0.84; N 0.49 -2.48 1.45; Si -2.77 1.44 -0.01; Si 1.85 -2.48 0.41; Si -2.59 -1.29 -1.32; H -0.67 -0.48 3.08; Si -1.36 1.48 -2.62; Si -2.66 -0.75 1.80; Si -1.19 -2.89 1.23; Si 1.29 2.38 -2.08; H 0.95 3.18 -0.88; H 0.74 -2.39 2.43; N 3.18 1.47 -0.27; Si -0.32 -3.19 -1.49; Si 3.55 -0.22 -0.40"}, "cell 4": {"from_its_crystal_eV": -0.76, "charge_correction_in_that_eV": 1.09, "film's_bonds_changed": "none", "neighbours_Å": "N 2.49, N 2.75, N 2.81, N 2.93, N 2.98, N 3.03, N 3.23, N 3.24", "guest's_Bader_charge_e": 1.66, "cell's_moment_μB": 1.0, "guest's_Hirshfeld_moment_μB": 0.58, "highest_filled_level": {"over_the_film's_valence_edge_eV": 1.92, "share_on_the_guest": 0.46}, "lowest_empty_level": {"over_the_film's_valence_edge_eV": 2.71, "share_on_the_guest": 0.86}, "atoms_within_3.6_Å_of_the_guest_xyz": "N 1.53 -1.35 -1.42; N 0.14 -2.55 1.02; N 0.32 2.13 -1.82; N 2.83 -0.15 0.73; N -1.32 2.62 0.49; N -2.85 0.58 -0.83; H -0.84 -2.82 0.94; H -0.03 1.63 -2.65; H 2.02 2.35 0.84; N -0.56 1.40 2.86; N 1.39 -0.61 2.86; Si 2.93 -1.43 -0.41; H -3.23 -0.31 -0.51; Si 0.25 -1.94 2.67; Si -2.85 1.74 0.50; N -1.35 -1.20 2.90; Si -1.03 3.10 -1.21; Si 3.12 1.51 0.31; H -1.63 0.06 -3.08; N -2.95 0.64 1.78"}}}, "+3": {"mean_from_its_crystal_eV": {"r²SCAN": -0.37, "r²SCAN+rVV10": -0.77, "PBEsol": -0.47}, "mean_from_the_free_atom_eV": {"r²SCAN": -4.3, "r²SCAN+rVV10": -4.98, "PBEsol": -5.21, "HSE06": -4.69, "DD-PBE0": -4.83}, "r²SCAN_lowest_sites": {"cell 1": {"from_its_crystal_eV": 0.5, "charge_correction_in_that_eV": 2.51, "film's_bonds_changed": "none", "neighbours_Å": "N 2.58, N 2.61, N 2.63, N 2.66, N 2.77, N 2.85, N 2.86", "guest's_Bader_charge_e": 2.14, "cell's_moment_μB": 0, "lowest_empty_level": {"over_the_film's_valence_edge_eV": 1.25, "share_on_the_guest": 0.9}, "atoms_within_3.6_Å_of_the_guest_xyz": "N 0.99 1.21 2.05; N -1.56 -0.59 2.00; N -0.62 -2.52 0.39; N 2.23 1.44 -0.16; N -1.50 1.95 1.27; N -1.91 -1.02 -1.86; N -0.21 1.26 -2.56; H -0.55 2.05 -2.00; H -1.31 -1.79 -2.18; H -0.89 -2.95 -0.49; Si -2.07 -2.08 1.27; Si 0.01 2.62 1.88; H 2.95 1.09 -0.81; H 0.88 0.88 3.00; Si 2.64 1.17 1.58; H 2.68 -0.74 -1.77; H -2.11 2.61 0.81; Si -1.63 0.31 -3.04; Si -2.17 0.99 2.52; N 0.49 3.48 0.50; N 2.98 -0.46 1.95"}, "cell 2": {"from_its_crystal_eV": -0.77, "charge_correction_in_that_eV": 2.29, "film's_bonds_changed": "none", "neighbours_Å": "N 2.58, N 2.60, N 2.61, N 2.77, N 2.86, N 2.90, N 3.00, N 3.01, N 3.31", "guest's_Bader_charge_e": 2.14, "cell's_moment_μB": 0, "lowest_empty_level": {"over_the_film's_valence_edge_eV": 1.88, "share_on_the_guest": 0.91}, "atoms_within_3.6_Å_of_the_guest_xyz": "N 0.66 2.50 -0.10; N 2.06 -1.34 -0.84; N -2.47 -0.79 0.21; N 1.28 1.02 -2.24; N 2.17 0.84 1.66; N -0.98 -1.73 2.10; N -2.33 1.78 0.65; N -2.24 0.61 -1.91; H 2.82 -0.74 -1.15; H 2.25 0.75 -2.10; H 2.96 0.87 0.99; Si 1.52 2.46 1.48; N 1.86 -1.85 2.02; N 0.27 -3.17 -1.06; Si 1.26 -2.26 -2.15; Si -2.87 -0.96 -1.49; Si -3.09 0.39 1.37; Si -2.43 -2.26 1.15; Si -2.66 2.05 -1.07; Si 1.34 2.71 -1.85; Si 2.78 -2.18 0.58; N 0.28 -1.33 -3.31"}, "cell 3": {"from_its_crystal_eV": -0.69, "charge_correction_in_that_eV": 2.16, "film's_bonds_changed": {"broken": {"Si–N": 1}, "made": {"Si–N": 2}}, "neighbours_Å": "N 2.39, H 2.49, H 2.55, N 2.59, N 2.62, N 2.66, N 2.74, N 2.76, N 3.01", "guest's_Bader_charge_e": 2.04, "cell's_moment_μB": 0, "lowest_empty_level": {"over_the_film's_valence_edge_eV": 2.28, "share_on_the_guest": 0.62}, "atoms_within_3.6_Å_of_the_guest_xyz": "N 2.00 -0.74 1.07; H 0.32 0.42 -2.43; H -1.70 0.13 -1.90; N -0.37 -1.38 2.16; N 1.60 -1.44 -1.48; N -1.44 2.19 -0.44; N 0.47 2.35 1.33; N -2.26 0.45 1.52; N -2.27 -1.97 0.09; H 1.15 -2.33 -1.66; Si -0.07 3.15 -0.07; Si 2.78 -1.49 -0.21; Si 1.41 -1.56 2.40; Si -1.92 1.61 -2.02; Si 1.50 -0.39 -2.83; Si -1.33 -0.09 2.96; Si -1.21 -2.69 1.40; Si -2.48 2.09 1.02; N 1.10 2.97 -1.31; Si -3.34 -0.76 0.84"}, "cell 4": {"from_its_crystal_eV": -0.51, "charge_correction_in_that_eV": 2.41, "film's_bonds_changed": "none", "neighbours_Å": "N 2.49, N 2.69, N 2.74, N 2.79, H 2.81, N 2.91, N 2.94, N 3.02, N 3.25", "guest's_Bader_charge_e": 2.14, "cell's_moment_μB": 0, "lowest_empty_level": {"over_the_film's_valence_edge_eV": 1.29, "share_on_the_guest": 0.92}, "atoms_within_3.6_Å_of_the_guest_xyz": "N 1.28 -1.45 -1.58; N 2.62 -0.26 0.53; N -0.12 -2.62 0.80; N 0.14 1.99 -1.95; H 1.74 2.13 0.59; N -1.51 2.47 0.30; N 1.15 -0.72 2.61; N -0.76 1.27 2.63; H -0.20 1.45 -2.76; Si 2.72 -1.56 -0.61; H -1.09 -2.94 0.75; Si 0.01 -2.07 2.48; N -3.06 0.43 -1.02; Si 2.96 1.39 0.10; N -1.58 -1.32 2.72; Si -3.05 1.61 0.31; Si -1.24 2.98 -1.41; N -3.16 0.51 1.59"}}}}, "doubts": ["Some of these results are doubtful; see the notes after them."], "notes_on_the_results": {"doubts": ["At charge 0 in cell 3, in r²SCAN, r²SCAN+rVV10 and PBEsol, an electron lies in the film, away from the guest.", "At charge 0 in cell 3, in HSE06 and DD-PBE0, much of the spin lies in the film, away from the guest.", "At charge 0 in cell 4, the guest binds to or undoes a flaw of the cell's own (N with 2 bonds), which may hold some of the charge, and may be rarer in a real film.", "At charge +1 in cell 4, the guest binds to or undoes a flaw of the cell's own (N with 2 bonds), which may hold some of the charge, and may be rarer in a real film.", "At charge +1, the cells' sites rank quite differently in PBEsol than in r²SCAN, so the mean there is probably too high, and its levels unsure.", "At charge +2 in cell 1, in r²SCAN, r²SCAN+rVV10, PBEsol, HSE06 and DD-PBE0, a hole lies in the film, or in a new bond between its anions.", "At charge +2 in cell 3, in r²SCAN, r²SCAN+rVV10, PBEsol, HSE06 and DD-PBE0, a hole lies in the film, or in a new bond between its anions.", "At charge +2 in cell 4, the guest binds to or undoes a flaw of the cell's own (N with 2 bonds), which may hold some of the charge, and may be rarer in a real film.", "At charge +2, the cells' sites rank quite differently in HSE06 and DD-PBE0 than in r²SCAN, so the mean there is probably too high, and its levels unsure.", "At charge +3 in cell 4, the guest binds to or undoes a flaw of the cell's own (N with 2 bonds), which may hold some of the charge, and may be rarer in a real film."]}, "run_times": ["the guest's starting places, by geometry alone, 4 runs: 11 to 13 s each on 4 vCPUs (AMD EPYC).", "relaxations with a learned potential, and not DFT, 32 runs (133 atoms): 7 to 44 s each on one shared H100.", "relaxations at each charge, in r²SCAN at the searches' cutoff, in our DFT code, 4 runs (133 atoms): 106 to 124 s each on one H200.", "single points in r²SCAN, then r²SCAN+rVV10, then PBEsol, with the search for lower states, in our DFT code, 20 runs (132 to 133 atoms): 40 to 1,055 s each on 8 vCPUs (AMD EPYC, AMD EPYC 9755, Intel Xeon).", "single points in HSE06, then DD-PBE0, with the search for lower states, in our DFT code, 8 runs (132 to 133 atoms): 13 to 26 s each on one H200.", "relaxations at each charge, in r²SCAN at the searches' cutoff, in our DFT code, 3 runs (133 atoms): 1,248 to 1,888 s each on 4 vCPUs (Intel Xeon).", "single points in HSE06, then DD-PBE0, with the search for lower states, in our DFT code, 7 runs (133 atoms): 14 to 27 s each on one H100.", "single points in HSE06, then DD-PBE0, with the search for lower states, in our DFT code, 5 runs (133 atoms): 155 to 785 s each on 16 vCPUs (AMD EPYC, Intel Xeon, Intel Xeon 6975P-C).", "relaxations of the film with the guest taken out, in r²SCAN at the searches' cutoff, in our DFT code, 4 runs (132 atoms): 406 to 2,247 s each on 4 vCPUs (AMD EPYC, Intel Xeon).", "single points in r²SCAN, with the search for lower states, in our DFT code, 4 runs (132 atoms): 55 to 1,017 s each on 8 vCPUs (AMD EPYC, Intel Xeon).", "the free atom in r²SCAN, in our DFT code (1 atoms): 119 s on 8 vCPUs (AMD EPYC).", "the free atom in r²SCAN+rVV10, in our DFT code (1 atoms): 150 s on 8 vCPUs (AMD EPYC).", "the free atom in PBEsol, in our DFT code (1 atoms): 238 s on 8 vCPUs (AMD EPYC).", "the free atom in HSE06, in our DFT code (1 atoms): 66 s on 8 vCPUs (AMD EPYC).", "the free atom in DD-PBE0, in our DFT code (1 atoms): 109 s on 8 vCPUs (AMD EPYC).", "the guest's own crystal, relaxed in r²SCAN, in our DFT code (1 atoms): 37 s on 8 vCPUs (AMD EPYC).", "the guest's own crystal, relaxed in r²SCAN+rVV10, in our DFT code (1 atoms): 22 s on 8 vCPUs (AMD EPYC).", "the guest's own crystal, relaxed in PBEsol, in our DFT code (1 atoms): 11 s on 8 vCPUs (AMD EPYC)."]}